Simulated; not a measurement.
{"formula": "HfRh2", "space_group": "Pnma", "property": "Bader charges", "method": {"name": "r²SCAN, with Bader's analysis of the density", "program": "our DFT code", "known_error": "In our tests on over 100 crystals, our DFT code's and VASP's mean charges of an element differed by 0.01 e in the median, and by about 0.3 e at most, in perchlorates, where our DFT code's match a calculation with all the electrons."}, "notes": ["Sites are numbered by element in the order of the structure's list, and are given only where an element's atoms differ by 0.05 e or more.", "A Bader charge is not an oxidation state: in a salt it's usually smaller, and in an alloy it also counts how the atoms share the space.", "Our own script averages the atoms' charges, and gives any maximum of the density on a bond between two like atoms of a non-metal or metalloid to those atoms.", "Electrons between the atoms, as in an electride, count as an atom's unless the density has a maximum there.", "The values leave out spin–orbit coupling."], "caution": "The crystal's structure or ground state is in some doubt; see the notes after the results.", "values": {"mean_charges_e": {"Hf": 1.73, "Rh": -0.87}, "charges_of_unlike_sites_e": {"Rh1": -0.79, "Rh2": -0.94}, "mean_basin_volumes_Å3": {"Hf": 12.1, "Rh": 17.7}}, "structure": {"cell": {"a": 5.462, "b": 4.283, "c": 8.112}, "sites": [["Hf", "4c", 0.1844, 0.25, 0.1061], ["Rh", "4c", 0.0499, 0.25, 0.7738], ["Rh", "4c", 0.1702, 0.25, 0.4372]], "relaxed_in": "r²SCAN", "starting_structure": "a calculated one from the Open Quantum Materials Database"}, "ground_state": {"method": "r²SCAN", "program": "our DFT code", "energy_above_hull_meV_per_atom": 19, "magnetic_order": "none"}, "notes_on_the_results": {"notes": ["The remaining notes are on the crystal's structure and ground state.", "Another structure of this formula, one from Alexandria in space group Cmmm, lies 13 meV per atom below the crystal."]}, "run_times": {"this_property": ["Our DFT code, r²SCAN single point with Bader charges (12 atoms, 480 k-points): 17 s on 16 vCPUs (Intel Xeon)."]}}